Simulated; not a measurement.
{"formula": "NiO", "space_group": "Fm-3m", "property": "the electronic and static permittivities, Born charges and optical vibrations at Γ", "method": {"name": "the dielectric response, starting from the crystal as relaxed in PBE", "program": "our DFT code", "run_in": "PBE", "as_run": ["Our DFT code calculated the response to a field and the vibrations at Γ by perturbation theory in PBE, for the relaxed crystal, in its magnetic order and averaged over that order's domains."], "by_quantity": ["birefringence: PBE, of the electrons alone, at long wavelengths; in size", "refractive index: PBE, of the electrons alone, at long wavelengths"], "in_general": "Perturbation theory gives the electronic permittivity and, except in most magnets, the Born charges. Where it can't take the ground state's functional, another stands in. Harmonic vibrations give the ions' part. Against measurements, r²SCAN's electronic permittivity was typically 5% off (HSE06's 2%), at worst 31% high or 66% low, and the top frequency 3%. Across 120 crystals, r²SCAN's static permittivity was typically 4% off below 20, and 21% above. Our DFT code gives the electrons' response and force constants. A repeat uses VASP. Our own scripts take slopes where runs give only forces or Berry phases, impose symmetry and sum rules, find the modes, and apply Gonze and Lee's formulas.", "caveats": ["In our tests r²SCAN's ε∞ was 7% above measurement in GaAs, but 29% in Cu₂O, whose band edge has d states."]}, "notes": ["Our DFT code calculated the response to a field and the vibrations at Γ by perturbation theory in PBE, for the relaxed crystal, in its magnetic order and averaged over that order's domains."], "caution": "Some of these results are doubtful; see the notes after them.", "values": {"electronic_permittivity": 16.85, "static_permittivity": 27.6, "refractive_index": 4.105, "birefringence": 0, "lowest_optical_vibration_at_Γ_in_cm⁻¹": 330, "highest_vibration_at_Γ_without_the_longitudinal_shift_in_cm⁻¹": 330, "highest_vibration_at_Γ_with_the_longitudinal_shift_in_cm⁻¹": 422}, "structure": {"cell": {"a": 4.192}, "sites": [["Ni", "4a", 0, 0, 0], ["O", "4b", 0.5, 0.5, 0.5]], "relaxed_in": "PBE", "starting_structure": "a measured one from the Crystallography Open Database"}, "notes_on_the_results": {"notes": ["Electronic permittivity ε∞, with the ions held: 16.85. Well below the gap and above the vibrations, the mean gives a refractive index of 4.105. In PBE, whose gaps are usually too narrow, the least direct gap is only 1.11 eV, so the index and the figures that follow from it may be too large. In our tests r²SCAN's ε∞ was 7% above measurement in GaAs, but 29% in Cu₂O, whose band edge has d states.", "Born charges in e, as means over directions: Ni +2.35, O −2.35.", "Static permittivity, with the ions free and the cell held: 27.6. The ions' part comes from the vibration at 330 cm⁻¹, whose kinetic energy is 79% O and 21% Ni.", "Optical vibrations at Γ, without the longitudinal shift, in cm⁻¹: 330* (×3). Those marked * are infrared-active. With the field that a long polar wave brings, the highest frequency in any direction is 422 cm⁻¹."], "on_the_method": {"caveats": ["In PBE, whose gaps are usually too narrow, the least direct gap is only 1.11 eV, so the index and the figures that follow from it may be too large."]}}, "run_times": {"this_calculation": ["Our DFT code, PBE DFPT Γ-point phonons, permittivity and Born charges with their ground state (4 atoms, 784 k-points, 784-point k-mesh for the field's response in a reduced basis, spin-polarised): 5.5 min on 16 vCPUs (Intel Xeon)."]}}